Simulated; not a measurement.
{"formula": "V6AuGa", "space_group": "Pm-3", "property": "altermagnetism and spin splitting", "method": {"name": "r²SCAN", "program": "dft", "known_error": "Its classing of a given order agreed with a second analysis for all 137 antiferromagnets in our tests, so it is as sure as the calculated order and structure."}, "notes": ["The values leave out spin–orbit coupling.", "The remaining notes are on the crystal's structure and ground state.", "r²SCAN can give a metal moments that are too large, or that the real one lacks, and can choose the wrong order."], "caution": "The crystal's structure or ground state is in some doubt; see the notes after the results.", "values": {"is_altermagnet": false, "largest_spin_moment_within_a_sphere_μB": 1.09}, "structure": {"cell": {"a": 4.845}, "sites": [["V", "6f", 0.2522, 0, 0.5], ["Au", "1a", 0, 0, 0], ["Ga", "1b", 0.5, 0.5, 0.5]], "relaxed_in": "r²SCAN", "starting_structure": "a calculated one from the Open Quantum Materials Database"}, "ground_state": {"method": "r²SCAN", "program": "dft", "energy_above_hull_meV_per_atom": 16, "magnetic_order": "antiferromagnetic"}, "notes_on_the_results": {"notes": ["In the calculated order, spins are opposed in all of the V–V pairs at 2.40 Å and in all at 2.44 Å. The real crystal's pattern can be another.", "It isn't an altermagnet, since an inversion takes one spin's atoms to the other's, which makes the two spins' bands the same at every k-point. None of the orders that were searched is one.", "The remaining notes are on the crystal's structure and ground state.", "In its magnetic order, a distortion strains the crystal by up to 1.1% and shifts atoms by up to 0.03 Å, which is averaged out in the structure that is given."]}}